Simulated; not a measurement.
{"formula": "YPdAl6", "space_group": "P4/mmm", "property": "Bader charges", "method": {"name": "r²SCAN, with Bader's analysis of the density", "program": "our DFT code", "known_error": "In our tests on over 100 crystals, our DFT code's and VASP's mean charges of an element differed by 0.01 e in the median, and by about 0.3 e at most, in perchlorates, where our DFT code's match a calculation with all the electrons."}, "notes": ["A Bader charge is not an oxidation state: in a salt it's usually smaller, and in an alloy it also counts how the atoms share the space.", "Our own script averages the atoms' charges, and gives any maximum of the density on a bond between two like atoms of a non-metal or metalloid to those atoms.", "Electrons between the atoms, as in an electride, count as an atom's unless the density has a maximum there."], "caution": "Some of these results are doubtful; see the notes after them.", "structure": {"cell": {"a": 4.18, "c": 8.568}, "sites": [["Y", "1a", 0, 0, 0], ["Pd", "1b", 0, 0, 0.5], ["Al", "2h", 0.5, 0.5, 0.1448], ["Al", "4i", 0, 0.5, 0.3318]], "relaxed_in": "r²SCAN", "starting_structure": "a calculated one from the Alexandria database"}, "values": {"mean_charges_e": {"Y": 1.59, "Pd": -3.57, "Al": null}, "mean_basin_volumes_Å3": {"Y": 17.5, "Pd": 33.7, "Al": 15.8}, "electrons_outside_the_atoms_per_formula_unit": null}, "ground_state": {"method": "r²SCAN", "program": "our DFT code", "energy_above_hull_meV_per_atom": 50, "magnetic_order": "none"}, "notes_on_the_results": {"notes": ["The density has maxima away from the nuclei, whose 0.64 electrons per formula unit belong to no atom.", "Some are so faint that a small change of the density could remove them. Al has +0.44 e with them and about +0.33 without, so its charge is not settled.", "The basins leave out 2% of the cell, where the density is under 0.001 electrons per bohr³ or belongs to no atom."]}, "run_times": {"this_property": ["Our DFT code, r²SCAN single point with Bader charges (8 atoms, 576 k-points): 17 s on 4 vCPUs (AMD EPYC)."]}}